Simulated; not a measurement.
{"formula": "Sr2PdTiO6", "space_group": "P2_1/c", "property": "spin–orbit splittings at the band edges", "method": {"name": "r²SCAN with spin–orbit coupling", "program": "dft", "known_error": "In our tests on 11 semiconductors with no atom heavier than tellurium, r²SCAN's split-off energies were typically 5% under the measured ones (in Carrier and Wei, arXiv:cond-mat/0403409), while its gaps are usually too narrow, and its spin splittings have had only one test against measurement (Sakano et al., arXiv:1205.3005)."}, "notes": ["The bands, and so the gap, were made self-consistent with spin–orbit coupling, with no atom moved.", "The crystal has an inversion, which with time reversal keeps every level twofold, so no band's spins are split.", "Coordinates of k are in the reciprocal axes of the conventional cell.", "The remaining notes are on the crystal's structure and ground state.", "In our tests on compounds of Rh, Ir, Pd, Pt or Au with oxygen or a halogen, the gap in r²SCAN was typically 30 to 50% narrower than HSE06's, which may itself be too wide."], "structure": {"cell": {"a": 5.558, "b": 5.52, "c": 9.586, "beta": 125.44}, "sites": [["Sr", "4e", 0.248, 0.0088, 0.7497], ["Pd", "2a", 0, 0, 0], ["Ti", "2d", 0.5, 0, 0.5], ["O", "4e", 0.2159, 0.2329, 0.4773], ["O", "4e", 0.2442, 0.7381, 0.477], ["O", "4e", 0.2969, 0.0015, 0.2529]], "relaxed_in": "r²SCAN", "starting_structure": "a guess, made by putting other elements into another crystal's structure, and relaxing or resizing it with learned potentials"}, "values": {"r²SCAN_gap_without_the_coupling_eV": 1.11, "r²SCAN_gap_with_the_coupling_eV": 1.07, "valence_top_at": "zone-boundary point k = (0.5, 0.5, −0.5)", "conduction_bottom_at": "Γ", "valence_spin_splitting_meV": 0, "valence_spin_splitting_coefficient_α_eV_Å": 0, "conduction_spin_splitting_meV": 0, "conduction_spin_splitting_coefficient_α_eV_Å": 0}, "ground_state": {"method": "r²SCAN", "program": "dft", "energy_above_hull_meV_per_atom": 4, "magnetic_order": "none"}, "notes_on_the_results": {"notes": ["Without the coupling, the conduction edge at Γ has three levels within 58 meV. With it, the second pair of levels there lies 55 meV higher than the first, and the third 59 meV higher. The closest fit to one threefold level has a split-off energy of 1.5 meV. That doesn't count as a value, since unrelated levels can fit so small an energy by chance.", "Without the coupling, the valence edge isn't a threefold level that lies clear of the other bands, so it gets no split-off energy."]}, "run_times": {"this_property": ["r²SCAN+SOC single point with band energies (20 atoms, 36 k-points, with a search for the band edges over many further k-points): 14 s on 16 vCPUs (AMD EPYC)."]}}